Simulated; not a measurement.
{"formula": "SrCCl", "space_group": "C2/m", "property": "band gap", "method": {"name": "HSE06, without phonons or spin–orbit coupling, but for the values that name the coupling", "program": "dft"}, "notes": ["Coordinates of k are in the reciprocal axes of the conventional cell."], "values": {"band_gap_eV": 5.09, "gap_type": "indirect", "valence_top_at": "zone-boundary point k = (1, 0, −0.5)", "conduction_bottom_at": "zone-boundary point k = (0.5, 0.5, 0)", "least_direct_gap_eV": 5.38, "least_direct_gap_at": "zone-boundary point k = (1, 0, 0)", "band_gap_with_spin_orbit_eV": 5.09}, "structure": {"cell": {"a": 8.649, "b": 4.375, "c": 7.522, "beta": 90.75}, "sites": [["Sr", "4i", 0.1607, 0, 0.2125], ["C", "4i", 0.4283, 0, 0.011], ["Cl", "4i", 0.1548, 0, 0.6374]], "relaxed_in": "r²SCAN", "starting_structure": "a calculated one from the Alexandria database"}, "ground_state": {"method": "r²SCAN", "program": "dft", "energy_above_hull_meV_per_atom": 64, "band_gap_eV": 4.14, "magnetic_order": "none"}, "notes_on_the_results": {"notes": ["Spin–orbit coupling doesn't change the gap in r²SCAN on this structure, and so is taken not to change HSE06's."], "on_the_method": {"known_error": "In our tests on ten ionic halides to which it gave 4 to 6 eV, HSE06 was 1.1 to 2.6 eV narrower than the measured band gap."}}, "run_times": {"this_property": ["HSE06 single point with band energies (6 atoms, 50 k-points, bands at 4 k-points): 13 s on 16 vCPUs (Intel Xeon).", "r²SCAN+SOC single point with band energies (6 atoms, 72 k-points, with a search for the band edges over many further k-points): 5 s on 16 vCPUs (Intel Xeon).", "Together these used 4.8 vCPU-minutes.", "Of these, the runs added for a study of the band edges with spin–orbit coupling (methods run: r²SCAN+SOC) used 80 vCPU-seconds.", "A calculation may also rest on runs that weren't added for it."]}}